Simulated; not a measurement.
{"formula": "ScHfNi", "space_group": "Pnma", "property": "optical response and colour of a metal", "method": {"name": "r²SCAN", "program": "dft", "known_error": "In our tests on 21 metals, its reflectance near 633 nm missed the measured one by 4 percentage points in the median, but by 19 to 28 in copper, TiN and AuAl₂, and in an earlier test by 38 in VN."}, "notes": ["The spectrum is that of independent particles, without local fields or spin–orbit coupling. The free electrons' damping isn't calculated, but taken as 0.1 eV. The transitions between bands are smeared by 0.1 eV, and their lifetimes, which would smooth peaks and dips, are left out.", "A reflectance is a flat surface's at normal incidence, and the colour is that of its mirror reflection in daylight. They and ε are means over polarisations. The film is free-standing and has that mean ε, and the sunlight is AM1.5G. The sphere is far smaller than the wavelength, and a value for a range is a mean over photon energy. The dip is the lowest clear local minimum from 390 to 750 nm, and its place is only rough.", "The lowest plasmon is taken as the first energy at which ε₁ rises through zero with an ε₂ under 2, or under 5 if that zero is sharp. The strongest peak of energy loss can lie far higher. Over 8 eV ε₁ often grazes zero, so the plasmon can be many eV wide, and another zero could have counted. Its energy hasn't been tested against measurement."], "values": {"unscreened_plasma_energy_of_free_electrons_eV": 2.36, "least_unscreened_plasma_energy_over_polarisations_eV": 2.09, "polarisation_of_plasmon_and_onset": "along a", "lowest_plasmon_eV": 14.79, "interband_onset_eV": null, "reflectance_percent": {"450 nm": 43, "550 nm": 44, "633 nm": 49, "650 nm": 50}, "permittivity_at_633_nm": {"ε1": 2.7, "ε2": 18}, "dip_in_reflectance": {"wavelength_nm": 450, "reflectance_percent": 43}, "interband_ε2": {"0.5 eV": 49, "0.75 eV": 28, "1 eV": 25, "1.25 eV": 26, "1.5 eV": 24, "2 eV": 17, "3 eV": 15, "5 eV": 8.7}, "colour_CIELAB": {"L*": 73, "a*": 2, "b*": 2, "C*": 3}, "sunlight_absorbed_by_an_opaque_piece_percent": 49, "daylight_through_a_10_nm_film_percent": 28, "width_of_hyperbolic_range_eV": 0.0, "absorption_of_a_small_sphere_in_water_um2_per_um3": {"400 to 700 nm": 13, "700 to 1350 nm": 5.2}, "mean_interband_ε2_from_800_to_2500_nm": 28}, "structure": {"cell": {"a": 6.428, "b": 4.498, "c": 7.668}, "sites": [["Sc", "4c", 0.0187, 0.25, 0.1758], ["Hf", "4c", 0.1461, 0.25, 0.5855], ["Ni", "4c", 0.2591, 0.25, 0.9118]], "relaxed_in": "r²SCAN", "starting_structure": "a guess, made by putting other elements into another crystal's structure, and relaxing or resizing it with learned potentials"}, "ground_state": {"method": "r²SCAN", "program": "dft", "energy_above_hull_meV_per_atom": 0, "magnetic_order": "none"}, "notes_on_the_results": {"notes": ["The free electrons' plasma energy is 2.36 eV (2.6 along a, 2.4 along b and 2.1 along c). The plasmon is given for light polarised along a, where the crystal conducts best. That polarisation's ε₁ first rises through zero at 0.54 eV, but with an ε₂ of 34 that is too damped to count as a plasmon. The lowest zero that is sharp, or has little loss, is the plasmon at 14.79 eV.", "Up to 8 eV, the mean ε₂ of the transitions between bands has a local peak of 18 at 3.5 eV. For light polarised along a, the ε₂ of the transitions between bands is already over 1 at 0.3 eV, the lowest energy that is looked at, so no onset is given. A clear window, in which it stays under 1 just above the plasmon, is looked for only where the plasmon lies under 5 eV.", "At 633 nm, by axis, ε is 1.8 + 22i along a, 4.5 + 13i along b and 1.9 + 20i along c. Depending on the polarisation, it reflects 54% along a, 42% along b and 52% along c, a contrast of 11 points by the unrounded values.", "The absorption of a small sphere of it in water has no strong, clear peak between 0.5 and 5 eV, but rises to 61 μm² per μm³ by 5 eV. The sphere's plasmon needs ε₁ near −3.5 and a small ε₂.", "From 0.55 eV to 0.85 eV, ε₁ is negative for one polarisation and positive for another, and that is the widest of several such stretches. But to count as hyperbolic it has to be larger in size than ε₂ in both, and no such range is 0.05 eV wide. Within that stretch it comes nearest at 0.68 eV, where ε is 12 + 28i along a, −13 + 32i along b and 1.2 + 38i along c."]}, "run_times": {"this_property": ["r²SCAN single point with independent-particle optics (12 atoms, 280 k-points, 140-point k-mesh for the optics, 237 bands, k·p interpolation between the k-points): 3.3 min on 4 vCPUs (AMD EPYC)."]}}